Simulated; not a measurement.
{"formula": "ZrTi2Fe4As4", "space_group": "Pm", "property": "band gap", "method": {"name": "HSE06, without phonons or spin–orbit coupling", "program": "dft", "known_error": "In our tests HSE06 closed several narrow gaps, of up to 0.3 eV, and an optical one of 0.75 eV. A zero can also be false where the real crystal has a lower symmetry."}, "notes": ["The run keeps the crystal's symmetry, so it could miss a gap that needs orbitals or charges to order.", "The remaining notes are on the crystal's structure and ground state.", "r²SCAN puts the magnetic metals Cr, Fe and Co too low in energy beside many of their compounds, so one that has been made can seem unstable, most of all where that element is among its competing phases.", "r²SCAN can give a metal moments that are too large, or that the real one lacks, and can choose the wrong order."], "structure": {"cell": {"a": 6.356, "b": 3.627, "c": 7.518, "beta": 90.51}, "sites": [["Zr", "1a", 0, 0, 0], ["Ti", "1b", 0.1037, 0.5, 0.3475], ["Ti", "1b", 0.5935, 0.5, 0.497], ["Fe", "1a", 0.4148, 0, 0.2296], ["Fe", "1a", 0.9223, 0, 0.6243], ["Fe", "1b", 0.16, 0.5, 0.727], ["Fe", "1b", 0.6773, 0.5, 0.1223], ["As", "1a", 0.308, 0, 0.5488], ["As", "1a", 0.8006, 0, 0.32], ["As", "1b", 0.314, 0.5, 0.0294], ["As", "1b", 0.7636, 0.5, 0.8029]], "relaxed_in": "r²SCAN", "starting_structure": "a calculated one from the Open Quantum Materials Database"}, "values": {"band_gap_eV": 0.0}, "ground_state": {"method": "r²SCAN", "program": "dft", "energy_above_hull_meV_per_atom": 65, "band_gap_eV": 0.0, "magnetic_order": "antiferromagnetic"}, "run_times": {"this_property": ["HSE06 single point with band energies (22 atoms, 70 k-points, bands at 13 k-points, spin-polarised): 2.3 min on 32 vCPUs (AMD EPYC).", "HSE06 single point (22 atoms, 70 k-points, spin-polarised): 81 s on 32 vCPUs (AMD EPYC).", "Together these used 1.9 vCPU-hours."]}}